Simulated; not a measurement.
{"material": "amorphous SiO₂/largely crystalline HfO₂ with an oxide layer of 75% Zr and 25% Gd", "family": "dipole layers between amorphous silica and largely crystalline hafnia", "design": {"dopant": "Gd", "codopant": "Zr", "share": 75}, "added_cations_1e14_per_cm2": {"Gd": 1.81, "Zr": 5.44}, "method": "Learned potentials made this structure. NEP89 quenched the two films, and PET-MAD relaxed them, and then, with every mass set to 25 u, melted the middle of the stack at 5000 K, held it at 3200 K for 4.5 ps, cooled it to 1400 K in 9 ps and then to 100 K, and relaxed it. r²SCAN in VASP at 420 eV (PAW, Γ point, dipole correction) then relaxed it for up to 12 steps, towards 0.12 eV/Å. Atoms tagged 0 stayed where the potentials put them, and those tagged 2 moved as one body. A threshold shift is the vacuum step of a blank, which is the same stack with a layer of HfO₂, less this stack's. The learned potential is poor for open 4f shells, so it melted Y in place of Gd, and only the DFT relaxation tells the two apart. There Gd is trivalent, with its 4f electrons held in the core, so their levels are left out of the gap. Our DFT code has no PAW file of Eu, Gd or Yb with 4f in the core, so VASP calculated these cells. The undoped ones are our DFT code's.", "check_against_measurements": "This method missed its check: for six elements, differences between mean shifts were 0.32 V off, where 0.25 was allowed and predicting no change gives 0.44. That supports a large change's direction, and not its size. The other quantities are unchecked. Measured with Gd alone, in other stacks: about −0.35 V from a cap of unknown dose, though +0.11 V without the gate's silicon overlayer (Caraveo-Frescas et al., Applied Physics Letters, 2012). No measured shift was compared for Zr.", "limits": "There is no silicon channel, gate metal or fixed charge, and the layer was put at the interface by hand. The potentials have no explicit long-range electrostatics. PET-MAD's energies favour large dipoles more than r²SCAN's do, so it probably exaggerates differences between layers. The slab's free faces can set its gap. The melt's height is fixed by an assumed volume for each oxide, which the added thickness mostly repeats.", "note": "This is one small glass. Its step scatters from glass to glass by 0.6 to 1.2 V, depending on the layer, so only the mean of many is a prediction. A state's shares are of its weight inside VASP's PAW spheres, and another division would give other shares.", "zero_of_the_shifts": "The blank only adds HfO₂ to HfO₂, which should shift nothing, yet its vacuum step lies 0.26 ± 0.05 V from that of the stack with no layer, for an unknown cause. So the zero of these shifts is unsure by about that much, and those from the blank were mostly more negative than the measured ones. This layer's mean shift is negative from the blank and positive from the stack with no layer, so the calculation doesn't show which way it moves a threshold.", "threshold_shift_of_all_cells_V": {"mean": -0.094, "standard_error": 0.072, "cells": 128, "mean_from_the_stack_with_no_layer": 0.171}, "r2SCAN": {"vacuum_step_hafnia_less_silica_eV": -1.299, "slab_gap_eV": 4.015, "highest_filled_state_shares": {"O": 0.97, "Si": 0.0, "Hf": 0.0, "Gd": 0.0, "Zr": 0.02}, "lowest_empty_state_shares": {"O": 0.11, "Si": 0.01, "Hf": 0.18, "Gd": 0.01, "Zr": 0.7}, "threshold_shift_V": -0.226, "largest_force_left_eV_per_angstrom": 0.164, "dopants": {"Gd": {"effective_coordination_number": 4.98, "oxygen_bond_angstrom": 2.281, "share_of_its_oxygens_on_Si": 0.36, "share_of_its_oxygens_on_Hf": 0.55}, "Zr": {"effective_coordination_number": 5.32, "oxygen_bond_angstrom": 2.091, "share_of_its_oxygens_on_Si": 0.44, "share_of_its_oxygens_on_Hf": 0.52}}, "Si_O_Si_bridges": 38, "oxygens_on_one_Si": 21, "O_O_bonds": 0}, "structure_from_the_learned_potentials": {"cell_angstrom": [10.5, 10.5, 29.0], "elements": "O Si Si O O O Si O O O O Si O Si Si O Si Si O O O Si Si O O O O O O O O O Si O O O Si Si O O O Si O O O O Si O Si O Si O O O O Si O O Si Si O O Si Si O O Si O Si O O O Hf O O Hf O O Hf O O O Hf Hf Hf O O Hf O O Hf O O Hf O O O Hf O O O O O O Hf Hf O O O O O O O O O O O Hf Hf O O O O O O Hf Hf O O Hf O O Hf Hf Hf O O O O Hf O Hf Hf Hf O O Gd O O O O O O O Zr Gd Zr Zr O O O O O Zr Zr Zr O", "tags": "11011110011110101111101110110111100101000000001100000110011111001001000012212211222112212211122211111112211121121222122111212212221122222111122111111111111111111111111", "positions_angstrom": [[1.545, 2.434, 9.214], [1.764, 8.06, 9.314], [0.545, 3.571, 8.726], [0.639, 2.655, 12.428], [0.074, 4.201, 10.196], [8.686, 3.508, 11.968], [4.11, 8.913, 11.151], [4.433, 6.752, 5.14], [5.133, 9.379, 5.636], [8.876, 9.171, 10.302], [4.786, 5.419, 9.39], [9.429, 7.672, 10.524], [8.699, 8.811, 17.183], [8.955, 9.348, 6.776], [8.97, 10.318, 16.609], [5.259, 4.156, 5.196], [1.335, 1.225, 12.691], [10.428, 9.43, 14.219], [1.119, 8.332, 14.124], [5.081, 9.988, 10.434], [5.605, 5.393, 15.767], [8.358, 6.497, 8.03], [4.404, 6.045, 16.624], [5.603, 1.916, 9.756], [3.254, 0.674, 8.994], [4.256, 7.725, 7.577], [8.813, 6.569, 9.532], [0.232, 5.066, 12.924], [6.817, 6.023, 7.953], [2.788, 9.599, 15.765], [0.223, 0.1, 13.113], [9.068, 7.078, 11.944], [4.864, 0.603, 9.255], [9.848, 2.943, 7.752], [9.446, 10.3, 7.99], [4.03, 4.97, 17.885], [4.066, 5.213, 5.574], [1.931, 1.011, 9.834], [5.896, 3.523, 7.606], [5.955, 1.586, 5.68], [10.474, 4.151, 5.463], [6.244, 3.152, 6.06], [1.408, 8.662, 7.813], [2.59, 8.597, 5.572], [10.284, 9.016, 5.851], [8.441, 7.936, 7.35], [6.482, 4.793, 14.565], [0.568, 0.132, 9.868], [6.064, 0.06, 6.294], [7.864, 3.404, 5.873], [1.165, 8.214, 6.28], [2.559, 4.74, 5.126], [1.379, 4.453, 7.629], [8.587, 1.242, 10.118], [2.334, 1.031, 11.421], [1.242, 4.994, 6.078], [0.971, 6.608, 6.109], [2.509, 6.606, 9.155], [10.226, 3.884, 11.807], [9.461, 0.012, 9.584], [3.786, 9.232, 12.743], [6.926, 4.222, 9.958], [9.262, 3.897, 6.538], [3.867, 6.323, 8.366], [2.724, 8.938, 10.26], [5.434, 0.229, 7.794], [4.122, 8.143, 5.979], [0.501, 7.709, 10.222], [6.134, 4.733, 8.667], [9.126, 5.378, 7.18], [7.634, 10.082, 6.137], [3.843, 5.244, 7.173], [3.846, 9.015, 17.451], [5.591, 7.71, 22.057], [5.59, 10.433, 21.864], [7.701, 2.584, 18.773], [9.09, 7.709, 22.056], [7.342, 5.223, 23.819], [3.094, 8.175, 14.244], [9.317, 3.789, 18.869], [9.093, 10.433, 21.864], [0.34, 2.783, 23.869], [9.091, 3.93, 23.446], [9.266, 5.546, 19.724], [6.477, 1.73, 16.072], [3.84, 5.224, 23.819], [9.089, 2.459, 22.056], [2.124, 4.11, 17.384], [3.84, 8.032, 23.871], [7.34, 2.782, 23.874], [9.404, 10.246, 19.777], [0.336, 1.202, 20.199], [2.416, 1.277, 13.9], [9.092, 9.18, 23.447], [0.341, 8.032, 23.87], [0.342, 10.474, 23.821], [4.314, 7.603, 15.943], [2.183, 1.599, 19.338], [2.813, 5.649, 15.945], [3.418, 3.804, 12.934], [7.281, 6.432, 20.067], [8.73, 6.393, 17.929], [0.397, 9.047, 19.28], [0.34, 5.224, 23.819], [2.091, 3.93, 23.445], [7.237, 7.872, 18.369], [3.676, 6.557, 20.261], [3.398, 0.499, 17.836], [7.34, 10.472, 23.821], [4.016, 1.296, 20.237], [5.808, 9.37, 17.941], [9.092, 5.183, 21.861], [3.074, 3.162, 15.584], [2.092, 10.432, 21.864], [5.591, 5.184, 21.863], [5.591, 2.459, 22.058], [7.379, 1.171, 20.216], [5.591, 3.93, 23.446], [7.34, 6.595, 22.345], [2.333, 7.718, 17.939], [2.446, 3.474, 19.264], [0.372, 6.613, 20.21], [2.091, 2.458, 22.056], [9.054, 0.734, 17.976], [3.841, 2.783, 23.872], [3.84, 1.343, 22.347], [5.278, 5.456, 19.574], [7.341, 8.031, 23.873], [2.09, 5.184, 21.862], [2.091, 9.18, 23.446], [7.823, 0.385, 15.644], [3.773, 9.192, 19.606], [0.34, 6.594, 22.344], [5.592, 9.18, 23.447], [0.339, 1.344, 22.346], [2.09, 7.71, 22.054], [3.841, 10.474, 23.822], [7.894, 3.117, 16.754], [0.559, 3.862, 15.641], [2.207, 8.01, 19.912], [7.644, 9.155, 19.781], [7.34, 1.344, 22.347], [3.84, 6.595, 22.345], [5.549, 0.139, 19.609], [4.746, 7.463, 11.113], [9.097, 8.536, 14.152], [0.193, 7.536, 17.306], [5.893, 1.92, 12.376], [5.52, 6.773, 17.997], [4.725, 1.056, 15.314], [3.012, 6.336, 13.398], [6.45, 3.899, 19.395], [0.56, 5.331, 17.833], [6.096, 3.192, 14.664], [4.457, 2.205, 13.59], [4.495, 5.546, 11.808], [2.635, 1.168, 16.021], [2.087, 4.648, 14.265], [6.124, 5.354, 13.126], [6.077, 1.491, 18.004], [10.398, 10.154, 15.757], [8.072, 5.17, 14.869], [10.26, 6.356, 15.549], [9.304, 6.519, 13.784], [9.494, 4.606, 16.565], [7.204, 2.462, 10.895], [1.463, 2.045, 17.426]]}, "structure_after_r2SCAN": {"cell_angstrom": [10.5, 10.5, 29.0], "elements": "O Si Si O O O Si O O O O Si O Si Si O Si Si O O O Si Si O O O O O O O O O Si O O O Si Si O O O Si O O O O Si O Si O Si O O O O Si O O Si Si O O Si Si O O Si O Si O O O Hf O O Hf O O Hf O O O Hf Hf Hf O O Hf O O Hf O O Hf O O O Hf O O O O O O Hf Hf O O O O O O O O O O O Hf Hf O O O O O O Hf Hf O O Hf O O Hf Hf Hf O O O O Hf O Hf Hf Hf O O Gd O O O O O O O Zr Gd Zr Zr O O O O O Zr Zr Zr O", "tags": "11011110011110101111101110110111100101000000001100000110011111001001000012212211222112212211122211111112211121121222122111212212221122222111122111111111111111111111111", "positions_angstrom": [[1.537, 2.431, 9.201], [1.799, 8.087, 9.316], [0.545, 3.571, 8.726], [0.766, 2.703, 12.397], [0.139, 4.25, 10.179], [8.807, 3.591, 11.983], [4.202, 8.967, 11.093], [4.433, 6.752, 5.14], [5.133, 9.379, 5.636], [8.927, 9.229, 10.303], [4.787, 5.414, 9.373], [9.457, 7.722, 10.507], [9.181, 9.014, 17.116], [8.955, 9.348, 6.776], [9.374, 10.536, 16.559], [5.259, 4.156, 5.196], [1.576, 1.339, 12.669], [10.791, 9.55, 14.234], [1.497, 8.474, 14.391], [5.165, 10.053, 10.405], [5.918, 5.493, 15.72], [8.358, 6.497, 8.03], [4.795, 6.241, 16.587], [5.772, 1.942, 9.728], [3.343, 0.77, 8.969], [4.256, 7.725, 7.577], [8.835, 6.608, 9.528], [0.412, 5.149, 12.842], [6.817, 6.023, 7.953], [3.24, 9.802, 15.718], [0.554, 0.123, 13.051], [9.098, 7.16, 11.945], [4.946, 0.671, 9.248], [9.848, 2.943, 7.752], [9.446, 10.3, 7.99], [4.422, 5.232, 17.873], [4.066, 5.213, 5.574], [2.006, 1.034, 9.803], [5.896, 3.523, 7.606], [5.955, 1.586, 5.68], [10.474, 4.151, 5.463], [6.244, 3.152, 6.06], [1.408, 8.662, 7.813], [2.59, 8.597, 5.572], [10.284, 9.016, 5.851], [8.441, 7.936, 7.35], [6.819, 4.926, 14.533], [0.67, 0.109, 9.829], [6.064, 0.06, 6.294], [7.864, 3.404, 5.873], [1.165, 8.214, 6.28], [2.559, 4.74, 5.126], [1.379, 4.453, 7.629], [8.763, 1.324, 10.127], [2.485, 1.106, 11.361], [1.242, 4.994, 6.078], [0.971, 6.608, 6.109], [2.516, 6.62, 9.157], [10.358, 3.938, 11.794], [9.554, 0.044, 9.574], [3.942, 9.324, 12.685], [6.916, 4.302, 10.005], [9.262, 3.897, 6.538], [3.867, 6.323, 8.366], [2.799, 8.972, 10.229], [5.434, 0.229, 7.794], [4.122, 8.143, 5.979], [0.539, 7.751, 10.237], [6.134, 4.733, 8.667], [9.126, 5.378, 7.18], [7.634, 10.082, 6.137], [3.843, 5.244, 7.173], [4.32, 9.245, 17.382], [6.127, 7.94, 21.941], [6.126, 10.663, 21.748], [8.11, 2.784, 18.679], [9.626, 7.939, 21.94], [7.878, 5.453, 23.702], [3.46, 8.308, 14.259], [9.699, 4.016, 18.745], [9.629, 10.663, 21.748], [0.876, 3.012, 23.752], [9.626, 4.16, 23.329], [9.837, 5.785, 19.574], [6.854, 1.884, 16.006], [4.376, 5.454, 23.703], [9.624, 2.689, 21.94], [2.552, 4.297, 17.393], [4.376, 8.262, 23.754], [7.876, 3.012, 23.758], [9.911, 10.464, 19.683], [0.83, 1.412, 20.112], [2.665, 1.463, 13.873], [9.628, 9.409, 23.331], [0.877, 8.262, 23.754], [0.877, 10.704, 23.705], [4.747, 7.781, 15.887], [2.698, 1.786, 19.314], [3.158, 5.857, 15.942], [3.62, 3.976, 12.94], [7.837, 6.647, 19.952], [9.235, 6.61, 17.797], [0.903, 9.283, 19.187], [0.875, 5.454, 23.703], [2.627, 4.159, 23.329], [7.737, 8.066, 18.285], [4.215, 6.806, 20.171], [3.767, 0.685, 17.785], [7.876, 10.702, 23.705], [4.561, 1.485, 20.14], [6.282, 9.538, 17.855], [9.628, 5.413, 21.745], [3.445, 3.347, 15.561], [2.627, 10.662, 21.748], [6.127, 5.414, 21.746], [6.127, 2.689, 21.942], [7.896, 1.393, 20.13], [6.127, 4.16, 23.329], [7.876, 6.825, 22.229], [2.834, 7.916, 17.85], [2.958, 3.667, 19.23], [0.92, 6.855, 20.127], [2.627, 2.688, 21.94], [9.498, 0.958, 17.908], [4.377, 3.013, 23.755], [4.376, 1.573, 22.231], [5.776, 5.682, 19.486], [7.877, 8.261, 23.756], [2.626, 5.413, 21.746], [2.627, 9.409, 23.33], [8.191, 0.536, 15.594], [4.267, 9.4, 19.506], [0.876, 6.824, 22.228], [6.127, 9.41, 23.331], [0.875, 1.574, 22.23], [2.626, 7.94, 21.938], [4.376, 10.703, 23.706], [8.28, 3.247, 16.667], [0.934, 3.941, 15.654], [2.684, 8.216, 19.805], [8.113, 9.396, 19.674], [7.876, 1.574, 22.231], [4.376, 6.825, 22.228], [6.082, 0.293, 19.544], [4.868, 7.531, 11.024], [9.501, 8.604, 14.171], [0.734, 7.715, 17.008], [6.036, 2.038, 12.351], [6.063, 6.931, 17.89], [5.055, 1.254, 15.326], [3.291, 6.505, 13.394], [6.832, 4.076, 19.264], [0.975, 5.52, 17.814], [6.462, 3.326, 14.591], [4.686, 2.408, 13.642], [4.828, 5.598, 11.767], [2.94, 1.346, 16.012], [2.339, 4.869, 14.279], [6.486, 5.552, 13.114], [6.526, 1.637, 17.939], [10.786, 10.42, 15.685], [8.397, 5.287, 14.893], [10.728, 6.347, 15.368], [9.55, 6.575, 13.724], [9.867, 4.726, 16.531], [7.344, 2.523, 10.884], [1.874, 2.265, 17.462]]}, "run_times": ["melt and quench of 2 cells with the learned potential PET-MAD, 64 runs (167 atoms): 2,199 to 8,080 s each on 4 vCPUs (AMD EPYC, Intel Xeon).", "r²SCAN relaxation in VASP, 128 runs (167 atoms): 835 to 5,429 s each on 16 vCPUs (AMD EPYC, Intel Xeon).", "HSE06 single point in VASP, 4 runs (167 atoms): 1,705 to 3,071 s each on 16 vCPUs (AMD EPYC, Intel Xeon)."]}